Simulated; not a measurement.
{"property": "XPS core-level shifts at a defect", "host": "crystalline InGaZnO₄, with Ga and Zn ordered in rows", "formula": "InGaZnO4", "space_group": "P2/m", "defect": "vanadium (V, which isn't a vacancy) on a site of Ga", "symbol": "V_Ga(+2)", "charge": 2, "series": ["Core-level shifts of the host's atoms around a guest on a site of Ga in crystalline InGaZnO₄, with Ga and Zn ordered in rows"], "method": "Every value is calculated by DFT, and not measured, in the plane-wave PAW program VASP 6.6.1. The cell has 168 sites, on a lattice from r²SCAN in our DFT code, with one mean-value k-point, a cutoff of 410 eV, a finer grid for the density than usual and the PAW files Ga_d_GW, In_d, O, V_sv and Zn. The start is the lowest state of this charge in an earlier search of many sites, shapes and spins, in r²SCAN and HSE06. Its relaxation is in the meta-GGA r²SCAN, as a closed shell. That state's bonds, charges and core levels are used to choose at most three atoms, within 5.5 Å of the defect. On that structure, r²SCAN, the screened hybrid HSE06 and the GGA PBEsol give each one's binding energy as the difference of two total energies (ΔSCF), without and with a whole core hole. Its electron leaves the cell, the valence electrons relax, and the atoms and the other core electrons are held. The hole has no spin, and there is no spin–orbit coupling. Such an energy holds a constant of the PAW file, so only its shift is given, from a reference in the same supercell. Our own code aligns each cell with the perfect one by its far atoms' core levels, and takes out the potential of a charged defect's images, as Kumagai and Oba's point charges (Phys. Rev. B 89, 195205) in the crystal's calculated static permittivity. Bader charges are from critic2, with the smooth valence density summed in the whole density's basins, so they can differ from all-electron ones. The warm-ups start from neutral atoms' density, which in a charged cell draws a harmless warning from VASP's mixer (BRMIX).", "definitions": "A positive shift is to a higher binding energy. It's that between two peaks of one sample, with one Fermi level, in the limit of few defects. A defect that moves the Fermi level also moves all the peaks together, which isn't counted. A charged defect's own potential is counted, with no screening by free carriers or by a nearby defect of the other sign. The initial-state part is from the Kohn–Sham core level in the ground state, and the screening part is the rest, which is negative where the electrons screen the hole better than at the reference. The final state is the one that an SCF with a closed shell reached, and there are no satellites, widths or intensities. Few atoms lie beside a dilute defect, so a shift doesn't show that its peak could be seen. A small v is a vacancy.", "lab_check": "This method missed its lab check, whose mark was a mean miss of 25%. On 36 shifts of a host's atom with one or two known bonds changed, r²SCAN's mean miss was 0.63 eV, or 56% of the measured shifts' mean size (59% in HSE06 and 52% in PBEsol). Of the 34 that were measured at 0.3 eV or more, it gave 33 the right sign and 1 almost no shift, but it gave the smaller shift of Si–H in silicon the wrong sign. All are lines of O, C, Si, Ge or As, so no metal's line was checked, and none was measured at a lone defect in a bulk crystal. They are of the same bond at a surface, at an interface or in a film, where its strain, screening and charge differ. Our shift was too large in 13 of the 14 where our defect was charged (mostly O–H), and too small in 15 of the 22 where it was neutral. On 6 shifts between two forms of a guest, mostly in heavily doped or implanted samples, r²SCAN's mean miss was 2.55 eV (89%), with every sign right. Most of that miss is from two shifts in SiO₂ between forms of opposite charge, which it made about 2.5 times too large.", "known_error": "In our tests in r²SCAN, a cell about twice as large moved 35 shifts at 16 charged defects by a mean 0.02 eV (1.5% of their mean size) and at most 0.08, and 12 shifts at 6 neutral ones by a mean 0.04 eV (6%) and at most 0.15, at a deep defect in silicon. A cutoff of 600 eV with harder PAW files for the light elements moved 20 shifts by a mean 0.01 eV (0.7%). Like atoms' core levels in the perfect cells differ by up to 0.04 eV, and mostly by under 0.01, so a shift of under 0.1 eV means little. Searching 47 defects again, with three times the random moves, found a state that was over 0.1 eV lower at 5 of their 154 stable charges (3%), all in oxides.", "notes": ["V's own line isn't given, as this defect is the reference for V's other forms in this crystal."], "lines": [{"line": "O 1s", "atom": "O2", "which": "the O whose bonds the defect changes most, or one of several such, which is on or near a site of its own, 1.7 Å from the nearest part of the defect", "neighbours_in_r²SCAN": "1 V at 1.71 Å and 2 Zn at 2.08 Å", "Bader_charge_in_r²SCAN_e": -1.07, "against": "the line of O on the same kind of site in the perfect crystal", "shift_eV": {"r²SCAN": 1.37, "HSE06": 1.53, "PBEsol": 1.24}, "shift_from_the_mean_line_of_all_its_sites_eV": {"r²SCAN": 1.45, "HSE06": 1.59, "PBEsol": 1.34}, "agreement_between_methods": "The three methods agree on the sign. They span 0.29 eV, or 21% of their mean size.", "parts_in_r²SCAN_eV": {"initial_state": 1.92, "screening": -0.55}, "alignment_and_images_included_in_r²SCAN_eV": 0.56, "reference_sites_in_r²SCAN": [{"is_this_atom's": true, "share": 0.25, "neighbours": "2 Ga at 1.88 to 2.15 Å and 2 Zn at 1.97 to 1.98 Å", "Bader_charge_e": -1.3, "shift_from_the_mean_eV": 0.07}, {"share": 0.25, "neighbours": "2 Ga at 1.89 to 1.90 Å and 2 Zn at 1.99 to 2.34 Å", "Bader_charge_e": -1.3, "shift_from_the_mean_eV": 0.27}, {"share": 0.25, "neighbours": "1 Zn at 1.98 Å and 3 In at 2.15 to 2.17 Å", "Bader_charge_e": -1.28, "shift_from_the_mean_eV": -0.24}, {"share": 0.25, "neighbours": "1 Ga at 1.94 Å and 3 In at 2.21 to 2.23 Å", "Bader_charge_e": -1.3, "shift_from_the_mean_eV": -0.1}]}, {"line": "Zn 2p", "atom": "Zn14", "which": "of the Zn at and around the defect, the one with the largest initial-state shift, which is on or near a site of its own, 3.4 Å from the nearest part of the defect", "neighbours_in_r²SCAN": "5 O at 1.96 to 2.27 Å", "Bader_charge_in_r²SCAN_e": 1.35, "against": "the line of Zn in the perfect crystal", "shift_eV": {"r²SCAN": 0.83, "HSE06": 0.85, "PBEsol": 0.78}, "agreement_between_methods": "The three methods agree on the sign. They span 0.07 eV, or 9% of their mean size.", "parts_in_r²SCAN_eV": {"initial_state": 0.92, "screening": -0.09}, "alignment_and_images_included_in_r²SCAN_eV": 0.53, "reference_sites_in_r²SCAN": [{"neighbours": "5 O at 1.97 to 2.34 Å", "Bader_charge_e": 1.33}]}, {"line": "Ga 2p", "atom": "Ga9", "which": "of the Ga at and around the defect, the one with the largest initial-state shift, which is on or near a site of its own, 3.3 Å from the nearest part of the defect", "neighbours_in_r²SCAN": "5 O at 1.87 to 2.09 Å", "Bader_charge_in_r²SCAN_e": 1.93, "against": "the line of Ga in the perfect crystal", "shift_eV": {"r²SCAN": 0.79, "HSE06": 0.82, "PBEsol": 0.74}, "agreement_between_methods": "The three methods agree on the sign. They span 0.08 eV, or 10% of their mean size.", "parts_in_r²SCAN_eV": {"initial_state": 0.83, "screening": -0.04}, "alignment_and_images_included_in_r²SCAN_eV": 0.53, "reference_sites_in_r²SCAN": [{"neighbours": "5 O at 1.88 to 2.15 Å", "Bader_charge_e": 1.93}]}], "structure_in_r²SCAN": {"shape": "One V lies on a 5-fold site of Ga, with 5 O at 1.71 to 2.23 Å.", "largest_force_eV_per_Å": 0.03, "triplet_above_the_closed_shell_at_this_structure_and_k_point_eV": 2.25, "nearest_and_most_shifted_atoms": {"columns": "atom, x, y and z (Å from the defect's middle), Bader charge (e), and initial-state shift (eV; Ga 2p, In 3d, O 1s and Zn 2p) from its own site in the perfect crystal, or for one of the defect's own atoms from its reference", "rows": ["V1 0.000 0.000 0.000 +2.25 –", "O2 1.471 0.854 -0.176 -1.07 +1.92", "O3 -1.489 0.913 -0.249 -1.13 +1.71", "O4 0.044 -1.749 -0.244 -1.13 +1.71", "O5 -0.046 -0.027 1.784 -1.16 +1.49", "O6 0.052 0.028 -2.224 -1.28 +0.98", "Ga7 1.602 0.927 -2.769 +1.90 +0.81", "Ga8 1.689 -2.874 -0.117 +1.93 +0.83", "Ga9 -1.644 2.903 -0.127 +1.93 +0.83", "Zn10 -1.660 0.905 -2.764 +1.32 +0.82", "Zn11 -0.037 -1.894 -2.767 +1.32 +0.81", "Zn12 -3.357 -0.043 -0.065 +1.34 +0.85", "Zn13 3.359 -0.011 -0.033 +1.35 +0.92", "Zn14 1.669 2.915 -0.033 +1.35 +0.92", "Zn15 -1.708 -2.900 -0.060 +1.34 +0.86", "In16 -1.704 0.966 3.023 +1.95 +0.67", "O17 3.164 0.008 -2.285 -1.29 +0.88"]}, "primitive_cell_Å": ["6.6346 0.0248 0.0275", "-1.6479 2.8543 0.0000", "1.6985 0.9806 8.6074"], "supercell_matrix": [[-2, -3, 1], [0, 3, -1], [-1, -3, -1]], "nearest_image_Å": 13.2}, "run_times": ["r²SCAN relaxation in VASP, with core levels and a triplet's single point (168 atoms): 3,688 s on 16 vCPUs (AMD EPYC).", "r²SCAN relaxation of the perfect cell in VASP, with core levels (168 atoms): 1,183 s on 16 vCPUs (AMD EPYC).", "r²SCAN single point in VASP, and its Bader charges in critic2, 2 runs (168 atoms): 760 to 1,695 s each on 16 vCPUs (AMD EPYC).", "r²SCAN single points without a core hole and with each, in VASP, from a semilocal warm-up, 4 runs (168 atoms): 829 to 3,564 s each on 16 vCPUs (AMD EPYC, Intel Xeon).", "HSE06 single point without a core hole, in VASP, from a semilocal warm-up, 2 runs (168 atoms): 3,469 to 3,777 s each on 16 vCPUs (AMD EPYC).", "HSE06 single point with a core hole, in VASP, from a semilocal warm-up, 9 runs (168 atoms): 2,747 to 8,832 s each on 16 vCPUs (AMD EPYC, Intel Xeon).", "PBEsol single points without a core hole and with each, in VASP, from a semilocal warm-up, 4 runs (168 atoms): 487 to 3,202 s each on 16 vCPUs (AMD EPYC, Intel Xeon).", "PBEsol single point without a core hole, in VASP, from a semilocal warm-up (168 atoms): 293 s on 16 vCPUs (AMD EPYC)."]}